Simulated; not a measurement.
{"material": "amorphous Zr₅₃Ta₃₅Y₁₂ oxide", "nominal_atomic_percent": {"O": 67.9, "Ta": 11.24, "Y": 3.85, "Zr": 17.01}, "how_its_cells_were_made": "The learned potential PET-MAD-S 1.6 cooled 6 melts of about 100 atoms (starting temperature 3800 to 4500 K) at 83 to 99 K/ps, with its pressure corrected to DFT's, to 45% of their starting temperature, and then to 300 K in a few ps. VASP, in r²SCAN+rVV10 without spin, then relaxed each glass's atoms and volume at 0 K. Springs kept the hot anions from pairing. So fast a quench leaves more disorder than a real glass has, and the composition may really crystallise or unmix.", "cell": "Number 5 of 6. One cell's values scatter about the glass's.", "atoms_in_the_cell": {"O": 70, "Ta": 12, "Y": 4, "Zr": 17}, "structure": {"method": "A learned potential's quench, last relaxed in r²SCAN+rVV10 by our DFT code.", "cubic_cell_side_angstrom": 10.984, "positions_angstrom": {"O": [[9.25, 8.12, 4.08], [3.18, 3.85, 10.97], [9.88, 4.69, 5.84], [9.21, 5.6, 3.25], [10.8, 5.81, 0.74], [4.45, 2.48, 7.02], [2.51, 4.96, 2.98], [4.96, 8.99, 10.65], [0.11, 6.95, 6.24], [6.83, 6.97, 9.93], [8.39, 10.87, 8.99], [5.15, 10.58, 7.05], [4.89, 10.84, 2.15], [10.49, 2.83, 10.85], [5.66, 7.56, 1.54], [3.77, 10.51, 4.79], [6.82, 10.21, 0.63], [9.74, 5.77, 8.84], [2.86, 8.64, 8.09], [2.21, 8.56, 5.47], [0.32, 9.71, 3.55], [3.99, 7.86, 3.17], [8.31, 6.89, 6.28], [8.52, 3.04, 1.97], [5.78, 3.45, 9.78], [2.01, 2.03, 8.4], [8.65, 8.58, 10.32], [6.99, 5.54, 8.0], [3.23, 2.43, 4.6], [10.58, 9.01, 1.0], [3.44, 1.08, 10.3], [7.02, 1.58, 7.63], [4.72, 7.13, 7.47], [1.29, 2.67, 1.53], [7.02, 8.71, 7.86], [7.38, 9.86, 3.49], [8.37, 5.3, 0.34], [5.91, 1.59, 0.62], [8.4, 3.66, 9.56], [10.09, 8.57, 8.34], [8.17, 10.57, 6.05], [0.65, 1.32, 5.41], [5.66, 8.22, 5.35], [6.76, 6.23, 4.01], [10.59, 2.53, 7.32], [3.44, 6.03, 5.37], [3.65, 2.35, 2.24], [0.36, 6.7, 3.73], [5.99, 5.11, 0.66], [8.66, 2.38, 5.11], [5.56, 4.51, 5.81], [0.06, 3.03, 3.53], [2.45, 0.01, 6.98], [5.61, 0.26, 9.36], [1.74, 7.98, 1.92], [2.93, 9.9, 0.77], [6.01, 3.62, 2.67], [2.99, 4.97, 7.87], [0.06, 10.14, 6.29], [8.88, 0.79, 0.44], [8.07, 7.67, 1.78], [1.33, 6.83, 8.55], [0.84, 4.31, 9.53], [5.91, 1.32, 4.18], [0.2, 10.97, 8.96], [1.46, 3.98, 5.62], [2.15, 0.3, 2.99], [9.41, 0.6, 3.08], [3.5, 6.68, 10.48], [0.46, 0.33, 0.69]], "Ta": [[3.21, 6.73, 8.66], [7.13, 10.58, 7.58], [1.22, 9.95, 1.77], [9.68, 6.45, 4.95], [2.04, 3.23, 3.2], [6.95, 4.93, 9.86], [10.05, 4.66, 10.38], [4.78, 10.88, 0.13], [4.2, 0.93, 3.56], [0.72, 0.94, 7.47], [7.0, 8.34, 0.3], [10.38, 2.9, 5.36]], "Y": [[7.27, 0.79, 2.29], [6.57, 2.59, 5.84], [0.56, 5.02, 7.5], [7.41, 1.72, 9.86]], "Zr": [[4.1, 8.98, 6.41], [1.74, 2.71, 10.46], [3.47, 4.1, 6.09], [7.46, 4.86, 2.25], [3.96, 1.01, 8.16], [6.32, 8.07, 3.41], [10.25, 7.19, 2.03], [2.41, 6.92, 3.98], [3.69, 7.96, 1.05], [1.66, 10.54, 4.88], [6.23, 6.34, 6.19], [4.92, 3.4, 0.86], [8.44, 7.42, 8.46], [9.83, 10.29, 10.4], [9.22, 10.09, 4.39], [0.79, 8.49, 7.36], [10.21, 2.0, 1.73]]}}, "density": {"method": "The volume that VASP's r²SCAN+rVV10 gave after the learned potential's quench.", "known_error": "It was 4% from the measured density (root mean square) in 45 oxide glasses and dense films.", "g_per_cm3": 6.51}, "thermal_conductivity": {"method": "Calculated by the harmonic theory of Allen and Feldman, in r²SCAN+rVV10 without spin, by our plane-wave PAW DFT code. That relaxed the cell's atoms again at its volume, to 0.003 eV/Å, and found its force constants by perturbation theory, at 500 eV and Γ. They were interpolated to 4×4×4 wavevectors, with the long-ranged forces of the Born charges. A mode's diffusivity sums its couplings to the others by the heat flux, and we gave that sum's delta function a Gaussian's standard deviation of 1.1 meV, which is four spacings of the lower half of the modes. The modes have Bose–Einstein statistics, and the structure is frozen at every temperature. Anharmonicity, the long free paths of sound waves, any electrons' heat and a film's interfaces are left out.", "known_error": "It usually reads low, and it failed its check on films. For about 55 bulk oxide glasses at room temperature, it gave a median 0.8 of the measured value, and 0.65 to 1.1 for eight in ten. About a quarter of those were measured as diffusivities, which we multiplied by our own heat capacities. For 19 oxide and nitride films the median was 0.8 too, but that range was 0.5 to 1.6, and it predicted the changes between one laboratory's films no better than assuming none. In–Zn and In–Ga–Zn oxides read 0.45 to 0.75, and no oxide of Hf or Zr could be checked. Other temperatures are nearly unchecked, and the cold values can be much lower still, as Si₃N₄'s was at 100 K.", "at_300_k_w_per_m_k": 0.881, "along_x_y_and_z_at_300_k_w_per_m_k": [0.959, 0.822, 0.861], "by_temperature_w_per_m_k": {"100 K": 0.438, "150 K": 0.608, "200 K": 0.73, "250 K": 0.818, "300 K": 0.881, "400 K": 0.959, "500 K": 1.0, "600 K": 1.03}}, "dielectric_response": {"method": "Perturbation theory in r²SCAN+rVV10 by our DFT code, on a shifted 2×2×2 mesh, with the ions' part from the harmonic modes at Γ. One soft mode can dominate that part in a cell.", "known_error": "These weren't themselves checked against measurements. In 356 oxide cells both constants were a median 2% above those of a method in VASP, whose static constant erred by about 25% against measured oxides. That one was 1.6 to 1.8 times too high for five of nine films with much La or Zr, and only 0.4 to 0.6 of the four highest measured constants, those of Nb₂O₅, SrTa₂O₆, LaLuO₃ and a bismuth borate.", "electronic_dielectric_constant": 4.51, "static_dielectric_constant": 20.5, "mean_born_charges_e": {"O": -2.5, "Ta": 5.84, "Y": 3.99, "Zr": 5.22}}, "run_times": ["r²SCAN+rVV10 relaxation, perturbation theory with a field and Allen–Feldman sums in our DFT code (103 atoms): 553 s on 16 vCPUs (AMD EPYC)."]}